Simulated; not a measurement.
{"step": "COH* → CO* + H*", "face": "CsCl-type RuSi(110)", "about": "Part of a network of reactions for the thermal atomic layer deposition of RuSi on itself. The slab was cut from the crystal at rev-vdW-DF2's lattice (a = 2.931 Å), and is 6.3 Å thick, with its lowest 50% of atoms held and Ru and Si outermost. In rev-vdW-DF2 it had the lowest surface energy of 8 endings of 5 low-index faces that aren't polar, each in its smallest cell, at chemical potentials midway between those of the film's equilibria with its two neighbouring solids. In rev-vdW-DF2's tests of this slab with Cl, CO and an adatom, a finer k-mesh than the energies' moved an energy of adsorption by up to 0.03 eV (1.5%), a wider cell (where the site was the same) by 0.02 eV (1.1%), and more held layers by 0.04 eV (2.2%), where the percentages are of those energies' mean size. The film is taken to be this form of the crystal, though it may grow in another, or be amorphous.", "method": "Plane-wave PAW DFT in our DFT code. rev-vdW-DF2 made the structures and vibrations, from starts that learned potentials proposed, and r²SCAN+rVV10, optB88-vdW and RPBE are single points on those structures. optB88-vdW is close kin to rev-vdW-DF2, so their agreement shows little, and RPBE has no dispersion, so it binds large fragments too weakly. A star marks what is adsorbed. Each fragment is alone in its cell on a clean face, where a film that grows is crowded and rough. Energies are electronic, with no zero-point energy unless they say so. The slab is Ru32Si32, with its lowest 32 atoms held, in a cell of 0.97 nm² by 22.5 Å, with a dipole correction. Its k-mesh is 2×2 shifted for structures and 3×3 for energies, which are extrapolated from a Gaussian smearing of 0.2 eV. Each energy had a search for lower electronic states. rev-vdW-DF2's also tested for a magnet, and the other methods have spin only where it found one. Wavenumbers are with the slab held still, so by the reduced mass the stretch of a bond to one of its atoms is too low, by up to about half where that atom is much the lighter. Reactants and products are each at their lowest found, and apart, from runs that aren't among those timed here. Atoms count as bonded within 1.22 times the sum of their covalent radii plus 0.1 Å, and hollows of different stacking aren't told apart.", "search": "The learned potential PET-MAD began 18 scans and 40 guesses with the bonds half made, and refined the lowest, which it also tried at 24 other places. Another learned potential climbed from 32 copies of the lowest tops. DFT tried 2 of the lowest paths, and a lower one may exist. Moves between sites and conformers are taken to be faster than the step. One calculator jumped between all these structures, which is the likely cause of any warning on its trajectory's energy.", "known_errors": ["Against 15 barriers of small molecules on Ru, Rh, Ir and NiAl, derived from measurements (three are those of functionals that match molecular beams, one of them RPBE), the mean absolute error was 0.41 eV (46% of the mean size) in rev-vdW-DF2, 0.50 (55%) in r²SCAN+rVV10, 0.35 (39%) in optB88-vdW and 0.16 (18%) in RPBE. On average rev-vdW-DF2 put the 7 from the gas 0.56 eV (77%) too low, the 5 splittings on the surface 0.29 eV (31%) too low and the 3 recombinations 0.28 eV (22%) too high. In rev-vdW-DF2, 29 differences between them of over 0.2 eV (0.87 on average) were 58% off, and 86% had the right sign. So rev-vdW-DF2 missed our pass mark (0.2 eV and 25%, with differences under 50% off and 85% right in sign). RPBE met it. Trends between faces are barely tested. No measured case had a halogen, a precursor or a large ligand, or was on Mo or a silicide.", "A random 162 steps were searched again on PET-MAD alone, about three times as hard and from another seed. In rev-vdW-DF2 its top was over 0.1 eV lower (about 14% of a typical barrier) in 24, and that much higher in 11. Only 10 of the lower ones were converged saddles that lead to the products, and those were at most 0.5 eV lower.", "As a test of the program alone, VASP made r²SCAN+rVV10 single points on the same structures for 1099 steps of smaller fragments without spin. Its barriers differed from our DFT code's by a mean 0.004 eV (0.6% of their mean size), and by at most 0.03."], "outcome": "The top is a saddle that was converged on DFT's forces, with a negative curvature along its mode. DFT relaxations from its two sides gave the structures before and after it. Those could stop at 0.05 eV/Å, so either may be a shelf and no true minimum.", "top_above_the_reactants_eV": {"rev-vdW-DF2": 0.74, "r²SCAN+rVV10": 0.82, "optB88-vdW": 0.74, "RPBE": 0.62, "range": "0.20 eV, 27% of their mean size (0.08 eV without RPBE)"}, "reaction_energy_eV": {"rev-vdW-DF2": -1.25, "r²SCAN+rVV10": -1.32, "optB88-vdW": -1.3, "RPBE": -1.5, "range": "0.25 eV, 19% of their mean size (0.07 eV without RPBE)", "signs": "agree"}, "rates": {"about": "By transition-state theory, at kT/h over the highest in free energy of the top and the two sides, with no tunnelling, diffusion or count of equivalent paths. Where two fragments meet, a constant is per site, and is to be multiplied by both coverages. The adsorbate's atoms vibrate harmonically on a rigid slab, with imaginary modes and those under 50 cm⁻¹ raised to that, which understates the entropy of what is loosely bound.", "°C": [200, 300, 400], "forward": {"rev-vdW-DF2_zero_point_change_to_the_top_eV": -0.16, "rev-vdW-DF2_prefactor_over_the_top_at_300_°C_per_s": "9.2e+12", "log10_rate_constant_per_s": {"rev-vdW-DF2": [6.8, 7.9, 8.7], "r²SCAN+rVV10": [6.0, 7.2, 8.1], "optB88-vdW": [6.8, 7.9, 8.7], "RPBE": [8.0, 8.9, 9.6], "range": [2.0, 1.7, 1.5], "range_without_RPBE": [0.8, 0.7, 0.6]}}, "backward": {"rev-vdW-DF2_zero_point_change_to_the_top_eV": -0.05, "rev-vdW-DF2_prefactor_over_the_top_at_300_°C_per_s": "1.2e+12", "log10_rate_constant_per_s": {"rev-vdW-DF2": [-8.6, -4.9, -2.4], "r²SCAN+rVV10": [-10.1, -6.2, -3.5], "optB88-vdW": [-9.1, -5.4, -2.8], "RPBE": [-10.0, -6.1, -3.4], "range": [1.5, 1.3, 1.1], "range_without_RPBE": [1.5, 1.3, 1.1]}}}, "in_rev-vdW-DF2": {"apart": {"COH*": "C to 2 Ru and 1 Si", "CO*": "C to 1 Ru", "H*": "H to 1 Ru"}, "along_the_path": {"before": {"eV_against_the_top_on_the_structures_mesh": -0.08, "parting_O2–H3_Å": 0.99, "bonded": "C to 1 Ru"}, "top": {"eV_against_the_top_on_the_structures_mesh": 0.0, "parting_O2–H3_Å": 1.14, "bonded": "C to 1 Ru"}, "after": {"eV_against_the_top_on_the_structures_mesh": -1.92, "parting_O2–H3_Å": 3.44, "bonded": "C to 1 Ru; H to 1 Ru"}}, "at_the_top": {"bonds_to_the_slab_Å": {"C1–Ru(s)": [1.8]}, "own_bonds_Å": {"C1–O2": 1.24, "O2–H3": 1.14}, "bader_charge_e": -0.1, "bader_charges_e": {"C1": 0.61, "O2": -1.11, "H3": 0.4}, "work_function_eV": {"clean": 5.14, "with_it": 5.05}, "d_band_centre_of_the_bonded_atoms_when_clean_eV": -1.33, "largest_move_of_a_slab_atom_Å": 0.29, "wavenumbers_cm-1": "800i 91 190 355 480 569 573 1220 1684", "structure_Å": "C1 0.00 0.00 1.83; O2 -0.56 -0.79 2.61; H3 -1.09 -1.54 1.96; Ru(s) 0.36 0.51 0.14"}}, "run_times": ["a search for a fragment's poses with the learned potential PET-MAD (67 atoms): 89 s on 16 vCPUs (AMD EPYC).", "a search for a step's saddles with the learned potential PET-MAD (67 atoms): 881 s on 16 vCPUs (AMD EPYC).", "rev-vdW-DF2 search for a saddle and its ends in our DFT code, with the learned potential PET-MAD choosing the steps (67 atoms): 417 s on 16 vCPUs (AMD EPYC).", "rev-vdW-DF2 relaxation of a slab in our DFT code (64 atoms): 22 s on 16 vCPUs (AMD EPYC).", "rev-vdW-DF2 single point on a slab in our DFT code, with a search for lower electronic states, 3 runs (64 to 67 atoms): 13 to 256 s each on 16 vCPUs (AMD EPYC).", "r²SCAN+rVV10 single point on a slab in our DFT code, with a search for lower electronic states, 2 runs (64 to 67 atoms): 57 to 136 s each on 16 vCPUs (AMD EPYC).", "optB88-vdW single point on a slab in our DFT code, with a search for lower electronic states, 2 runs (64 to 67 atoms): 25 to 48 s each on 16 vCPUs (AMD EPYC).", "RPBE single point on a slab in our DFT code, with a search for lower electronic states, 2 runs (64 to 67 atoms): 15 to 31 s each on 16 vCPUs (AMD EPYC).", "searches for saddles and their ends with a learned potential, and not DFT (67 atoms): 18 s on one shared H100.", "rev-vdW-DF2 force constants of an adsorbate by finite differences in our DFT code (67 atoms): 190 s on 16 vCPUs (AMD EPYC)."]}